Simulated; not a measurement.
{"material": "amorphous Si₆₄Zr₂₀Ge₁₆ oxide", "family": "silicate glasses and oxynitrides", "design": {"base": "Si", "second": "Zr", "second_percent": 20, "third": "Ge", "third_percent": 16, "fourth": null, "fourth_percent": 0, "nitrogen": 0}, "nominal_atomic_percent": {"Ge": 5.33, "O": 66.67, "Si": 21.33, "Zr": 6.67}, "method": "One cell of this glass, which learned potentials quenched from the melt and DFT then relaxed. One cell's values scatter about the glass's. Springs kept the hot anions from pairing. So fast a quench leaves more disorder than a real glass has, and the composition may really crystallise or unmix. VASP then calculated the cells in r²SCAN+rVV10 at one k-point, without spin. A cell counts as relaxed if no force is over 0.15 eV/Å. A learned potential proposes how the ions follow a strain or a field, and directions in which it slides are pinned. That can leave one cell's modulus a fifth too high. The moduli are Voigt's averages, an upper bound. Neighbours are counted within 1.32 times the cation's usual distance to its three nearest anions, and their means are over the cations. The mean bond length averages each kind of bond's median. The formation energy is from the elements' crystals and molecules, whose runs had their own cutoff and k-meshes, with no correction. The electrons' responses are plain r²SCAN's. The spectrum is of independent electrons on a finer mesh, with the empty bands raised by HSE06's shift. Tauc's line is fitted where α is 30,000 to 200,000 per cm, and no gap is given where it ends well below the cells' lowest transitions. The index is at 633 nm, from ε∞ in a finite field, with that spectrum's dispersion.", "check_against_measurements": {"summary": "Against measurements on dense films and bulk glasses of oxides and oxynitrides, this method's mean error, and its root-mean-square error in a change, were: density 1% low and 5% (45 cases); Young's modulus 18% low and 21% (29 cases); index 1% high and 3% (34 cases); dielectric constant κ 3% low and 37% (76 cases); Tauc gap 13% low and 23% (31 cases, and 1 with no value). Over amorphous materials of all sorts, they were 1% high and 2% for 50 bond lengths, and 1% high and 13% for 53 coordination numbers. No formation energy or thermal conductivity was compared.", "properties": {"density": {"bar": "met", "least_change_taken_as_resolved": "12%"}, "Young's modulus": {"bar": "missed, with an error in a change of 21% (23% among films), against a bar of 11% and 64% for predicting no change", "least_change_taken_as_resolved": "26%"}, "refractive index": {"bar": "missed, with an error in a change of 4.1% among films, against a bar of 3.5% and 19% for predicting no change", "least_change_taken_as_resolved": "7%"}, "dielectric constant κ": {"bar": "missed, with an error in a change of 37% (45% among films), against a bar of 15% and 90% for predicting no change", "least_change_taken_as_resolved": "45%"}, "Tauc gap": {"bar": "missed, with an error in a change of 23%, against a bar of 9% and 39% for predicting no change", "least_change_taken_as_resolved": "26%"}, "mean bond length": {"bar": "missed, with an error in a change of 2.7% among films, against a bar of 2% and 22% for predicting no change", "least_change_taken_as_resolved": "4%"}, "mean coordination number": {"bar": "missed, with an error in a change of 13% (15% among films), against a bar of 10% and 69% for predicting no change", "least_change_taken_as_resolved": "17%"}}}, "atoms_in_the_cell": {"Ge": 5, "O": 68, "Si": 22, "Zr": 7}, "density_g_per_cm3": 2.928, "youngs_modulus_gpa": 68.551, "mean_coordination": 4.353, "mean_bond_length_angstrom": 1.753, "formation_energy_ev_per_atom": -2.915, "static_dielectric_constant": 6.018, "refractive_index": 1.601, "tauc_gap_ev": 6.086, "bulk_modulus_gpa": 44.573, "shear_modulus_gpa": 27.56, "electronic_dielectric_constant": 2.521, "hse06_gap_between_levels_at_gamma_ev": 5.998, "failures": [], "structure_from_the_learned_potential": {"cubic_cell_side_angstrom": 11.559, "positions_angstrom": {"Ge": [[6.875, 0.203, 6.977], [2.191, 2.72, 6.58], [8.852, 6.955, 3.883], [11.49, 5.358, 4.727], [4.657, 1.62, 8.43]], "O": [[8.419, 5.346, 7.603], [10.953, 10.936, 5.602], [9.529, 7.585, 8.104], [1.119, 2.946, 10.629], [9.227, 10.848, 0.849], [11.51, 3.634, 4.412], [0.844, 0.586, 0.212], [2.864, 2.959, 4.966], [5.231, 2.316, 9.951], [8.184, 5.778, 10.233], [2.833, 6.333, 1.946], [1.435, 6.099, 5.319], [8.751, 11.219, 4.001], [3.477, 3.991, 11.106], [9.637, 10.068, 8.52], [2.35, 8.554, 5.924], [1.193, 10.345, 7.377], [1.902, 5.256, 9.455], [9.803, 5.464, 3.958], [6.409, 10.909, 5.573], [10.297, 2.352, 11.254], [5.926, 1.667, 7.229], [3.997, 0.005, 8.463], [3.168, 9.009, 8.322], [7.074, 4.441, 0.767], [3.11, 10.894, 1.158], [9.897, 8.506, 10.7], [0.945, 7.625, 7.925], [3.223, 1.362, 11.132], [8.597, 0.515, 6.979], [10.685, 5.88, 6.354], [7.564, 8.724, 9.515], [4.935, 2.603, 1.173], [11.161, 0.992, 3.635], [0.544, 9.067, 1.288], [7.444, 7.156, 0.765], [8.814, 3.031, 2.587], [10.557, 5.108, 9.082], [6.68, 10.936, 8.498], [10.932, 10.045, 3.169], [5.14, 7.377, 2.066], [3.632, 7.17, 4.234], [1.187, 5.086, 0.43], [2.019, 10.395, 3.36], [1.33, 1.201, 6.043], [7.889, 1.648, 11.551], [4.709, 4.963, 3.233], [7.051, 0.488, 1.905], [7.252, 6.604, 3.337], [4.726, 10.919, 3.291], [0.398, 5.546, 2.822], [5.001, 9.589, 9.978], [8.581, 3.348, 9.46], [7.027, 9.141, 2.598], [3.337, 2.625, 7.877], [0.182, 2.719, 1.676], [9.577, 7.896, 2.623], [8.666, 7.346, 5.593], [6.031, 2.445, 3.553], [11.045, 0.671, 7.866], [1.088, 8.045, 3.69], [1.077, 3.946, 7.021], [6.949, 10.748, 11.118], [2.451, 10.545, 10.287], [2.321, 3.787, 2.518], [2.892, 1.25, 2.965], [9.088, 0.756, 9.569], [9.475, 5.411, 0.931]], "Si": [[7.99, 5.679, 0.285], [10.335, 11.248, 4.123], [3.669, 10.191, 9.272], [1.94, 4.347, 10.745], [0.396, 0.001, 6.702], [1.725, 5.188, 1.946], [7.843, 0.044, 0.558], [8.954, 4.905, 9.104], [9.574, 0.08, 8.196], [6.719, 7.617, 2.157], [0.847, 9.4, 2.849], [0.265, 2.108, 0.147], [9.181, 8.689, 9.253], [3.279, 11.223, 2.729], [4.259, 2.585, 11.254], [2.15, 7.481, 4.772], [4.144, 6.427, 2.886], [8.973, 2.11, 10.387], [9.262, 6.556, 6.886], [2.375, 0.048, 11.485], [1.841, 8.854, 7.423], [6.555, 9.961, 9.761]], "Zr": [[10.281, 4.193, 2.214], [6.75, 10.841, 3.603], [0.609, 5.637, 8.032], [4.193, 3.054, 3.301], [10.113, 9.056, 1.071], [7.016, 2.702, 1.836], [1.12, 2.205, 3.615]]}}, "structure_relaxed_by_dft": {"cubic_cell_side_angstrom": 11.537, "positions_angstrom": {"Ge": [[6.882, 0.249, 7.002], [2.191, 2.723, 6.586], [8.838, 6.923, 3.835], [11.459, 5.332, 4.701], [4.642, 1.61, 8.441]], "O": [[8.378, 5.335, 7.549], [10.926, 10.912, 5.603], [9.51, 7.569, 8.064], [1.089, 2.926, 10.584], [9.259, 10.864, 0.88], [11.512, 3.6, 4.447], [0.798, 0.567, 0.183], [2.889, 2.977, 4.99], [5.22, 2.298, 9.967], [8.119, 5.768, 10.168], [2.827, 6.305, 1.91], [1.44, 6.057, 5.308], [8.728, 11.186, 4.015], [3.437, 3.974, 11.105], [9.635, 10.064, 8.46], [2.371, 8.511, 5.909], [1.236, 10.336, 7.335], [1.869, 5.276, 9.451], [9.767, 5.413, 3.906], [6.412, 10.898, 5.614], [10.242, 2.441, 11.307], [5.899, 1.699, 7.226], [3.98, 11.529, 8.438], [3.174, 8.967, 8.311], [7.037, 4.445, 0.757], [3.073, 10.876, 1.172], [9.868, 8.509, 10.651], [0.916, 7.628, 7.891], [3.191, 1.35, 11.125], [8.598, 0.599, 7.019], [10.656, 5.866, 6.315], [7.543, 8.733, 9.43], [4.92, 2.582, 1.187], [11.134, 0.962, 3.597], [0.564, 9.071, 1.285], [7.422, 7.161, 0.73], [8.814, 3.026, 2.544], [10.504, 5.09, 9.049], [6.685, 11.034, 8.571], [10.902, 9.98, 3.197], [5.123, 7.383, 2.025], [3.637, 7.129, 4.205], [1.137, 5.04, 0.444], [2.004, 10.373, 3.385], [1.334, 1.211, 5.991], [7.858, 1.631, 11.525], [4.736, 4.95, 3.181], [7.052, 0.488, 1.931], [7.227, 6.587, 3.295], [4.716, 10.88, 3.296], [0.39, 5.516, 2.822], [4.997, 9.593, 9.973], [8.538, 3.329, 9.432], [7.027, 9.137, 2.585], [3.297, 2.607, 7.919], [0.222, 2.692, 1.687], [9.573, 7.857, 2.571], [8.659, 7.343, 5.542], [6.036, 2.428, 3.563], [11.075, 0.69, 7.851], [1.095, 7.998, 3.678], [1.066, 3.933, 7.039], [6.972, 10.669, 11.154], [2.428, 10.507, 10.265], [2.326, 3.775, 2.545], [2.9, 1.248, 2.993], [9.187, 0.757, 9.611], [9.45, 5.409, 0.865]], "Si": [[7.951, 5.676, 0.247], [10.314, 11.209, 4.117], [3.657, 10.161, 9.258], [1.904, 4.331, 10.719], [0.417, 0.005, 6.674], [1.721, 5.158, 1.945], [7.849, 0.037, 0.587], [8.898, 4.888, 9.053], [9.602, 0.111, 8.197], [6.705, 7.62, 2.124], [0.846, 9.365, 2.861], [0.248, 2.102, 0.154], [9.164, 8.69, 9.195], [3.264, 11.198, 2.744], [4.231, 2.572, 11.254], [2.159, 7.434, 4.764], [4.146, 6.409, 2.844], [8.956, 2.12, 10.388], [9.232, 6.545, 6.842], [2.339, 0.033, 11.463], [1.852, 8.833, 7.398], [6.551, 9.964, 9.761]], "Zr": [[10.27, 4.182, 2.127], [6.736, 10.825, 3.63], [0.584, 5.635, 8.013], [4.195, 3.05, 3.326], [10.115, 9.042, 1.041], [6.999, 2.699, 1.834], [1.116, 2.18, 3.644]]}}, "run_times": ["melt and quench on the learned potential PET-MAD-S 1.6 (with VASP's single points, to correct its pressure), 6 runs (99 to 102 atoms): 3,534 to 8,291 s each on 4 vCPUs (AMD EPYC, Intel Xeon).", "r²SCAN+rVV10 relaxation in VASP, 6 runs (99 to 102 atoms): 641 to 1,785 s each on 16 vCPUs (AMD EPYC).", "r²SCAN response to a field in VASP, 4 runs (99 to 102 atoms): 2,251 to 2,855 s each on 16 vCPUs (AMD EPYC, Intel Xeon).", "r²SCAN response to a field in VASP (again, by damped steps, as the Born charges had missed their sum rule), 2 runs (99 atoms): 3,187 to 4,908 s each on 16 vCPUs (AMD EPYC).", "r²SCAN+rVV10 force constants in VASP, 4 runs (99 to 102 atoms): 845 to 1,199 s each on 16 vCPUs (AMD EPYC, Intel Xeon).", "r²SCAN+rVV10 elastic constants in VASP, 6 runs (99 to 102 atoms): 1,444 to 4,788 s each on 16 vCPUs (AMD EPYC, Intel Xeon).", "HSE06 levels in VASP, 4 runs (99 to 102 atoms): 233 to 262 s each on 16 vCPUs (AMD EPYC).", "r²SCAN optical spectrum in VASP, 4 runs (99 to 102 atoms): 644 to 992 s each on 16 vCPUs (AMD EPYC)."]}